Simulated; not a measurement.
{"formula": "Ce2AgO2S2", "space_group": "P-3m1", "property": "magnetic ground state among collinear orders", "method": {"name": "r²SCAN", "program": "dft", "known_error": "On compounds of Ce, Yb and the actinides in our tests, it told rightly whether a magnet has a net moment or is an antiferromagnet in 29 of 41, and gave moments to 30 of 43 that have no magnetic order. Its competing phases and elements may have used any of our builds. Put on one zero, their energies agreed within 0.13 meV per atom in nine of ten, but about one magnetic run in fifty ended in another state."}, "notes": ["The moments are spins alone, and a site's is that within a sphere whose radius is about 0.4 of its atom's shortest bond.", "The polarisation is averaged over about 0.1 eV.", "r²SCAN leaves the 4f electron of trivalent Ce at the Fermi level, which can make an insulator a metal. A partly filled 4f shell has several states in r²SCAN, and a calculation can end in one that is up to 0.1 eV per atom above the lowest.", "r²SCAN can give a metal moments that are too large, or that the real one lacks, and can choose the wrong order.", "The moment on Ce is the spin alone, without the orbital moment, which opposes the spin and is usually larger."], "caution": "Some of these results are doubtful; see the notes after them.", "values": {"magnetic_order": "ferromagnetic", "kind_of_order_is_decided_in_this_method": false, "net_moment_μB_per_formula_unit": 1.0, "magnetisation_T": 0.077, "site_moments_μB": {"Ce": 0.51, "O": -0.03}, "spin_polarisation_at_fermi_level_percent": 100, "whole_band_gap_of_the_insulating_spin_eV": 2.1, "list_of_orders": [{"order": "parallel spins", "energy_meV_per_magnetic_atom": 0}, {"order": "spins opposed in none of the Ce–Ce pairs at 3.80 Å, none at 3.99 Å and all at 8.25 Å", "energy_meV_per_magnetic_atom": 0.0}, {"order": "spins opposed in 1/3 of the Ce–Ce pairs at 3.80 Å, 2/3 at 3.99 Å and 2/3 at 8.25 Å", "energy_meV_per_magnetic_atom": 6.1}, {"order": "spins opposed in 1/3 of the Ce–Ce pairs at 3.80 Å, 2/3 at 3.99 Å and 1/3 at 8.25 Å", "energy_meV_per_magnetic_atom": 6.1}, {"order": "spins opposed in all of the Ce–Ce pairs at 3.80 Å, none at 3.99 Å and none at 8.25 Å", "energy_meV_per_magnetic_atom": 43}]}, "structure": {"cell": {"a": 3.987, "c": 10.946}, "sites": [["Ag", "1a", 0, 0, 0], ["Ce", "2d", "1/3", "2/3", 0.362], ["O", "2d", "1/3", "2/3", 0.5742], ["S", "2c", 0, 0, 0.2135]], "relaxed_in": "r²SCAN", "starting_structure": "a calculated one from the Alexandria database"}, "ground_state": {"method": "r²SCAN", "program": "dft", "energy_above_hull_meV_per_atom": 78}, "notes_on_the_results": {"notes": ["By their coarse meshes of k-points, the list's energies can be several meV off.", "The magnetic order is undecided, since the lowest states are too close to rank with confidence. One of them has opposed spins and no net moment, and the values are for another.", "This is the lowest state found from 14 collinear starts. The list's distances and energies, per Ce, are from rougher runs with fewer k-points, on the structure relaxed from parallel spins. With the full k-points, and relaxed only where that promised a gain, the best other state lies within 0.1 meV per Ce of it. The list leaves out further states, from +8.0 up.", "It is a half-metal, with its gap in the minority spin."]}}